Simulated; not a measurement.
{"formula": "Ca2Ru2Rh3B4", "space_group": "Fmmm", "property": "electric field gradients and quadrupole couplings", "method": {"name": "r²SCAN", "program": "dft", "known_error": "In our tests on 74 crystals, 83 quadrupole couplings of various elements lay typically 10% from the measured ones, and within 25% four times in five, though small ones can be far off."}, "notes": ["The gradients are for atoms at rest. Vzz is the tensor's principal value of largest size. A coupling is the size of eQVzz/h, for the isotope's tabulated quadrupole moment Q (Stone, IAEA, INDC(NDS)-0833, 2021). A site's number counts its element's sites in the structure's order."], "caution": "Some of these results are doubtful; see the notes after them.", "structure": {"cell": {"a": 5.534, "b": 9.697, "c": 11.257}, "sites": [["Ca", "8i", 0, 0, 0.3572], ["Ru", "8f", 0.25, 0.25, 0.25], ["Rh", "4a", 0, 0, 0], ["Rh", "8e", 0.25, 0.25, 0], ["B", "16m", 0, 0.1667, 0.1324]], "relaxed_in": "r²SCAN", "starting_structure": "a calculated one, made by putting other elements into a structure from the Materials Project or the Crystallography Open Database and relaxing it with the learned potential PET-OMat"}, "values": {"sites": {"Ca": {"Vzz_1e21_V_per_m2": -3.48, "asymmetry": 0.66, "isotope": "43Ca", "quadrupole_coupling_size_MHz": 3.43, "highest_NQR_line_MHz": 0.701}, "Ru": {"Vzz_1e21_V_per_m2": 13.2, "asymmetry": 0.44, "isotope": "101Ru", "quadrupole_coupling_size_MHz": 147, "highest_NQR_line_MHz": 42.4}, "Rh1": {"Vzz_1e21_V_per_m2": -8.05, "asymmetry": 0.18}, "Rh2": {"Vzz_1e21_V_per_m2": 5.79, "asymmetry": 0.57}, "B": {"Vzz_1e21_V_per_m2": 1.07, "asymmetry": 0.11, "Vzz_axis": "at 82° to its shortest bond (to Ru)", "isotope": "11B", "quadrupole_coupling_size_MHz": 1.05, "highest_NQR_line_MHz": 0.525}}}, "ground_state": {"method": "r²SCAN", "program": "dft", "energy_above_hull_meV_per_atom": 9, "magnetic_order": "none"}, "notes_on_the_results": {"notes": ["Among the atoms of B, Vzz lies along 2 different directions.", "By Löwdin's projections, B's p orbital along the axis of Vzz holds 0.76 electrons, and the two across it 0.86 each on average. These counts move charge from anions to cations, so they compare only between sites with like neighbours, and to about 0.03 electron. In our tests an imbalance of under 0.2 electron followed the gradient poorly.", "At Ca, Ru, Rh1 and Rh2, a coarser mesh of k-points may change the gradient by up to a quarter, or by 0.04 × 10²¹ V/m² where it is small."]}, "run_times": {"this_property": ["r²SCAN single point with electric field gradients, 2 runs (11 atoms): 10 s (675 k-points) and 13 s (1,372 k-points) on 16 vCPUs (AMD EPYC).", "r²SCAN single point (11 atoms, 675 k-points): 12 s on 16 vCPUs (AMD EPYC).", "Together these used 9.3 vCPU-minutes."]}}